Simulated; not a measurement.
{"property": "migration barrier of a dopant or an impurity", "host": "AlAs", "host_structure": "zinc-blende", "guest": "Ca", "defect": "interstitial Ca", "charge": 2, "unpaired_electrons": 0, "choice_of_charge": "Only this charge was tried. It needn't be the stable one at a given Fermi level.", "definition": "The highest point of the lowest path that was found on which the guest can travel without end in at least one direction, counted from the defect's lowest form (a form is a relaxed local minimum), at a fixed charge and spin. As for diffusion in equilibrium, the path needn't pass through that form, though a guest that starts there has to get out of it first. The guest may take a host atom's site while that atom stays beside it (within 3.3 Å for the lowest form, unless the path has a lower one, and about 4.7 Å on the way, or 0.3 Å more in the larger cell). It leaves out the energy to form the defect, and any trapping at others.", "method": "Plane-wave PAW DFT in our DFT code, on the host's r²SCAN lattice, with the supercell fixed and all atoms free. Forms were relaxed from many starts and joined by climbing-image elastic bands, in r²SCAN at 420 eV, in 64 sites with 2×2×2 k-points. The search then went on from its low forms and hops in 216 sites with one mean-value k-point. In all it took 46 relaxations and 14 bands in r²SCAN. r²SCAN's barrier is from single points on the deciding structures, at 520 eV with 2×2×2 k-points. HSE06's adds to each of those the change from r²SCAN to HSE06 in the 64-site cell, where both relaxed the forms and the bands. HSE06 had no search of its own. The barrier has no spin polarisation. Single points at 420 eV, with the searches' k-points, then tested the lowest form and the highest saddle against r²SCAN's triplet and, if that lay under 2.5 eV above, against a start with opposite spins. Warnings about magnetism can come from those. A charged cell has a uniform background, and no correction, which would nearly cancel in a barrier. There is no zero-point, thermal, spin–orbit or added dispersion term.", "known_errors": "Against measured barriers of interstitials, r²SCAN missed 13 in covalent semiconductors, mostly silicon, by 0.11 eV on average (at worst 0.75 too low); 5 of H, Li and He in TiO₂, SnO₂ and In₂O₃ by 0.42 eV on average (at worst 1.15 too low); and 10 loosely measured ones, most in nitrides, by 0.43 eV on average (at worst 1.15 too low). HSE06 did about as well. None was of a halogen or in HfO₂, ZrO₂ or Al₂O₃, and a measured barrier can include trapping or be along a harder direction. The search can miss a lower form or path. A second one, with other random starts and twice the effort, moved 3 of 97 barriers by over 0.1 eV. VASP, on the same structures, came within 0.02 eV of 18 r²SCAN barriers of closed-shell defects in hosts with a gap, on average, and 0.11 at worst.", "migration_barrier_eV": {"r2SCAN": 1.5, "HSE06": 1.51}, "r2SCAN_barrier_is_for_travel": "in all three dimensions", "directions": {"about": "These are r²SCAN's as relaxed, and those by extent count from form A. Directions and planes are in the conventional cell, and stand for their equivalents, which together may span more dimensions than one path does. All but the lowest had a lighter search, and so are upper bounds.", "r2SCAN_barriers_by_extent_of_travel_eV": {"in all three dimensions": 1.49}}, "path": {"about": "Structures and energies here are r²SCAN's as relaxed, before the final single points, and energies count from form A. A letter stands for all of a form's copies by symmetry, and a hop may be taken either way. Up to five of the lowest forms are listed, with those on the path. Other atoms than those named may lie well off their sites.", "forms": {"A": {"r2SCAN_energy_eV": 0.0, "is": "Ca between the sites. Nearest to the guest are 4 Al at 2.76 to 2.77 Å and 6 As at 2.87 Å."}, "B": {"r2SCAN_energy_eV": 0.21, "is": "Ca between the sites. Nearest to the guest are 4 As at 2.61 to 2.62 Å and 6 Al at 3.02 to 3.03 Å."}, "C": {"r2SCAN_energy_eV": 1.63, "is": "Ca 0.7 Å from a site of Al, with a displaced Al atom 2.9 Å from it. Nearest to the guest are 1 As at 2.64 Å, 3 As at 2.88 to 2.89 Å and 1 Al at 2.88 Å."}}, "hops": [{"hop": 1, "between": ["A", "B"], "largest_moves": "Ca by 2.5 Å", "r2SCAN_energies_along_it_eV": [0.0, 0.56, 1.49, 0.96, 0.4, 0.21], "is_the_highest": true}], "a_sequence_of_hops_that_repeats": [1, 1], "at_the_highest_saddle": "Nearest to the guest are 3 As at 2.60 Å and 3 Al at 2.76 Å."}, "r2SCAN_as_relaxed_by_sites_in_the_supercell_eV": {"64": 1.54, "216": 1.49, "64, for the larger cell's form and saddle": 1.54}, "structures": {"about": "The cells are the host's r²SCAN ones. The atoms are those within 4.5 Å of the guest, in Å from it, as r²SCAN relaxed them. The saddle needn't lie beside the lowest form.", "space_group": "F-43m (216)", "conventional_cell_ang": [[5.678, 0.0, 0.0], [0.0, 5.678, 0.0], [0.0, 0.0, 5.678]], "supercell_ang": [[0.0, 0.0, 17.034], [17.034, 0.0, 0.0], [0.0, 17.034, 0.0]], "lowest_form": ["Ca 0.00 0.00 0.00", "Al -1.59 -1.60 -1.59", "Al -1.60 1.60 1.60", "Al 1.60 -1.59 1.60", "Al 1.60 1.60 -1.60", "As 0.00 0.00 -2.87", "As 0.00 2.87 0.00", "As -2.87 0.00 0.00", "As 0.00 -2.87 0.00", "As 2.87 0.00 0.00", "As 0.00 0.00 2.87"], "highest_saddle": ["Ca 0.00 0.00 0.00", "As 0.86 -2.29 -0.86", "As -2.29 0.86 -0.86", "As 0.86 0.86 2.29", "Al 2.51 -0.81 0.81", "Al -0.81 2.51 0.81", "Al -0.81 -0.81 -2.51", "As -2.01 -2.01 2.01", "Al -3.57 -0.64 0.64", "Al -0.64 -3.57 0.64", "Al -0.64 -0.64 3.57", "Al 2.16 2.16 -2.16", "As 0.74 0.73 -3.60", "As 0.74 3.60 -0.73", "As 3.60 0.73 -0.73"]}, "warnings_in_any_run_including_those_set_aside": {"cutoff_below_recommended": "The cutoff of 420 eV is below the recommended 500 eV.", "neb_end_point": "The first end point is at least 0.208 eV higher than another geometry on the same side of the energy maximum, so the barrier from this end point is underestimated.", "lost_moment": "An atom or the cell lost its initial magnetic moment."}, "run_times": ["a first look at one charge, with several r²SCAN relaxations side by side, in our DFT code (65 atoms): 385 s on 16 vCPUs (AMD EPYC).", "a stretch of the search, which is many r²SCAN relaxations and elastic bands, in our DFT code, 2 runs (65 to 217 atoms): 1,838 to 3,801 s each on 16 vCPUs (AMD EPYC).", "r²SCAN single point, in our DFT code, 2 runs (65 atoms): 52 to 98 s each on 16 vCPUs (AMD EPYC).", "r²SCAN single point, at the higher cutoff and on the finer mesh, in our DFT code, 2 runs (217 atoms): 281 to 329 s each on 16 vCPUs (AMD EPYC).", "relaxations in r²SCAN and then in HSE06, in our DFT code (65 atoms): 162 s on 16 vCPUs (AMD EPYC).", "elastic bands in r²SCAN and then in HSE06, with their ends' relaxations, in our DFT code (65 atoms): 648 s on 16 vCPUs (AMD EPYC).", "HSE06 single point, in our DFT code (65 atoms): 156 s on 16 vCPUs (AMD EPYC).", "r²SCAN single points that test a closed shell against spin-polarised states, in our DFT code (217 atoms): 1,212 s on 16 vCPUs (AMD EPYC).", "r²SCAN and HSE06 single points that test a closed shell against spin-polarised states, in our DFT code, 2 runs (65 atoms): 1,068 to 1,187 s each on 16 vCPUs (AMD EPYC)."]}